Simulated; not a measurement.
{"formula": "CaPt2B2C", "space_group": "I4/mmm", "property": "optical response and colour of a metal", "method": {"name": "r²SCAN", "program": "dft", "known_error": "In our tests on 21 metals, its reflectance near 633 nm missed the measured one by 4 percentage points in the median, but by 19 to 28 in copper, TiN and AuAl₂, and in an earlier test by 38 in VN."}, "notes": ["The spectrum is that of independent particles, without local fields or spin–orbit coupling. The free electrons' damping isn't calculated, but taken as 0.1 eV. The transitions between bands are smeared by 0.1 eV, and their lifetimes, which would smooth peaks and dips, are left out.", "A reflectance is a flat surface's at normal incidence, and the colour is that of its mirror reflection in daylight. They and ε are means over polarisations. The film is free-standing and has that mean ε, and the sunlight is AM1.5G. The sphere is far smaller than the wavelength, and a value for a range is a mean over photon energy.", "The lowest plasmon is taken as the first energy at which ε₁ rises through zero with an ε₂ under 2, or under 5 if that zero is sharp. The strongest peak of energy loss can lie far higher. Over 8 eV ε₁ often grazes zero, so the plasmon can be many eV wide, and another zero could have counted. Its energy hasn't been tested against measurement."], "structure": {"cell": {"a": 3.824, "c": 10.606}, "sites": [["Ca", "2a", 0, 0, 0], ["Pt", "4d", 0, 0.5, 0.25], ["B", "4e", 0, 0, 0.362], ["C", "2b", 0, 0, 0.5]], "relaxed_in": "r²SCAN", "starting_structure": "a calculated one from the Alexandria database"}, "values": {"unscreened_plasma_energy_of_free_electrons_eV": 3.61, "polarisation_of_plasmon_and_onset": "none, as they are those of the mean ε", "lowest_plasmon_eV": 14.72, "interband_onset_eV": null, "reflectance_percent": {"450 nm": 46, "550 nm": 47, "633 nm": 48, "650 nm": 48}, "permittivity_at_633_nm": {"ε1": 4.7, "ε2": 18}, "interband_ε2": {"0.5 eV": 35, "0.75 eV": 19, "1 eV": 18, "1.25 eV": 18, "1.5 eV": 20, "2 eV": 17, "3 eV": 14, "5 eV": 5.6}, "colour_CIELAB": {"L*": 74, "a*": 0, "b*": 1, "C*": 1}, "sunlight_absorbed_by_an_opaque_piece_percent": 50, "daylight_through_a_10_nm_film_percent": 27, "width_of_hyperbolic_range_eV": 0.0, "absorption_of_a_small_sphere_in_water_um2_per_um3": {"400 to 700 nm": 15, "700 to 1350 nm": 6.1}, "mean_interband_ε2_from_800_to_2500_nm": 20}, "ground_state": {"method": "r²SCAN", "program": "dft", "energy_above_hull_meV_per_atom": 24, "magnetic_order": "none"}, "notes_on_the_results": {"notes": ["The mean ε₁ first rises through zero at 0.87 eV, but with an ε₂ of 19 that is too damped to count as a plasmon. The lowest zero that is sharp, or has little loss, is the plasmon at 14.72 eV.", "Up to 8 eV, the mean ε₂ of the transitions between bands has a local peak of 5.8 at 6.6 eV. It is already over 1 at 0.3 eV, the lowest energy that is looked at, so no onset is given. A clear window, in which it stays under 1 just above the plasmon, is looked for only where the plasmon lies under 5 eV.", "At 633 nm, depending on the polarisation, it reflects 45% across c and 52% along c, a contrast of 6 points by the unrounded values.", "Between 0.5 and 5 eV, a small sphere of it in water absorbs with its most prominent peak at 4.65 eV, where its cross-section for each volume is 75 μm² per μm³ and ε is −2.5 + 3.8i for the polarisation that absorbs most. The sphere's plasmon needs ε₁ near −3.5 and a small ε₂.", "From 2.76 eV to 6.12 eV, ε₁ is negative for one polarisation and positive for another, and that is the widest of several such stretches. But to count as hyperbolic it has to be larger in size than ε₂ in both, and no such range is 0.05 eV wide. Within that stretch it comes nearest at 3.96 eV, where ε is 3.0 + 8.4i across c and −6.4 + 6.3i along c."]}, "run_times": {"this_property": ["r²SCAN single point with independent-particle optics (6 atoms, 800 k-points, 400-point k-mesh for the optics, 70 bands, k·p interpolation between the k-points): 34 s on 4 vCPUs (AMD EPYC)."]}}